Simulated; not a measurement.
{"formula": "Y5IrAu2", "space_group": "Pbam", "property": "relaxed structure and formation energy", "method": {"name": "r²SCAN", "program": "our DFT code", "known_error": "On alloys and other crystals with few anions or none in our tests, it missed measured formation enthalpies by 0.05 eV per atom and volumes by 1.5% on average. Its competing phases and elements may have used any of our builds. Put on one zero, their energies agreed within 0.13 meV per atom in nine of ten, but about one magnetic run in fifty ended in another state."}, "notes": ["A learned potential took the relaxation's first steps, and DFT finished it. No distortion of lower symmetry was looked for, except any that an order of spins or orbitals brings, so the crystal may be unstable against one.", "The values with spin–orbit coupling rest on a further run, with no atom moved. All the others leave it out. In our tests on six compounds, our DFT code and VASP differed by 0.01 eV per atom on average in the coupling's effect on the formation energy.", "The hull is built from a list of measured and predicted phases of these elements, in the same method. Most of those were relaxed by a learned potential and then loosely by DFT, which in a few left the potential's cell as it was.", "In our tests the cohesive energies of 22 transition metals missed by 0.4 eV per atom on average, and a compound carries its elements' errors in proportion.", "The states at the Fermi level are averaged over about 0.1 eV.", "A label such as Y1 counts that element's sites, in the structure's order.", "The formation energy is relative to hcp Y (ferromagnetic in r²SCAN, unlike the real metal; the moments lower that metal by about 40 meV per Y atom), fcc Ir and fcc Au."], "structure": {"cell": {"a": 7.33, "b": 11.695, "c": 4.72}, "sites": [["Y", "2a", 0, 0, 0], ["Y", "4g", 0.1544, 0.2955, 0], ["Y", "4h", 0.1798, 0.5863, 0.5], ["Ir", "2c", 0, 0.5, 0], ["Au", "4h", 0.0645, 0.8374, 0.5]], "relaxed_in": "r²SCAN", "before_relaxation": {"source": "a calculated one from the Alexandria database", "space_group": "Pbam", "cell": {"a": 7.258, "b": 11.806, "c": 4.769}, "sites": [["Y", "2a", 0, 0, 0], ["Y", "4g", 0.1535, 0.2928, 0], ["Y", "4h", 0.1786, 0.5863, 0.5], ["Ir", "2c", 0, 0.5, 0], ["Au", "4h", 0.0689, 0.8377, 0.5]]}}, "values": {"formation_energy_eV_per_atom": -0.78, "energy_above_hull_meV_per_atom": 13, "cohesive_energy_eV_per_atom": 5.1, "band_gap_eV": 0.0, "states_at_fermi_level_per_eV_per_atom": 0.8, "unenhanced_sommerfeld_coefficient_mJ_per_K2_per_mol_of_atoms": 1.87, "density_g_per_cm3": 8.46, "volume_Å3_per_atom": 25.29, "magnetic_order": "none", "formation_energy_with_spin_orbit_eV_per_atom": -0.799, "band_gap_with_spin_orbit_eV": 0.0, "states_at_fermi_level_with_spin_orbit_per_eV_per_atom": 0.71, "dimensions_of_bonding": 3, "is_polar": false, "nearest_neighbours_Å": {"Y–Ir": 2.65, "Y–Au": 2.96}, "neighbours": {"Y1": "4 Au at 3.07 Å, 8 Y (6 at 3.48 and 2 at 3.64 Å) and 2 Ir at 3.67 Å", "Y2": "1 Ir at 2.65 Å, 4 Au (2 at 3.17 and 2 at 3.25 Å) and 6 Y at 3.48 to 3.67 Å", "Y3": "2 Ir at 2.89 Å, 3 Au (1 at 2.96, 1 at 3.06 and 1 at 3.46 Å) and 7 Y at 3.32 to 3.67 Å", "Ir": "8 Y (2 at 2.65, 4 at 2.89 and 2 at 3.67 Å)", "Au": "9 Y at 2.96 to 3.46 Å"}, "shortest_distances_of_other_pairs_Å": {"Au–Au": 3.92}, "lowest_mixture_of_other_formulas": [{"formula": "Y7Ir3", "space_group": "Pnma", "share_of_atoms": 0.417, "formation_energy_eV_per_atom": -0.713, "structure_is_by_analogy": true}, {"formula": "YAu", "space_group": "Cmcm", "share_of_atoms": 0.333, "formation_energy_eV_per_atom": -0.957, "structure_is_from": "the Materials Project"}, {"formula": "Y2Au", "space_group": "Pnma", "share_of_atoms": 0.25, "formation_energy_eV_per_atom": -0.709, "structure_is_from": "the Materials Project"}], "energy_above_that_mixture_meV_per_atom": 13}, "notes_on_the_results": {"notes": ["Another structure of this formula, one built by analogy with a form of Ce₅IrGe₂, in space group Pnma, lies 13 meV per atom below the crystal. That structure has a formation energy of −0.793 eV per atom and 25.3 Å³ per atom, and is listed with 32 atoms in its primitive cell. On its own mesh of k-points, that structure's gap is zero in r²SCAN.", "No lower state came from starting with parallel or opposed spins."]}, "run_times": {"relaxation_and_ground_state": ["The learned potential PET-MAD, first guess at the structure, which DFT may not use (16 atoms): 10 s on 4 vCPUs (AMD EPYC).", "Our DFT code, r²SCAN single point, 2 runs (16 atoms): 35 s (24 k-points, spin-polarised) and 47 s (96 k-points, light settings) on 4 vCPUs (Intel Xeon).", "Our DFT code, r²SCAN single point, 10 runs: from 18 s (16 atoms, 210 k-points) to 61 s (32 atoms, 48 k-points, spin-polarised, light settings) on 16 vCPUs (Intel Xeon), summing to 5.3 min.", "Our DFT code, r²SCAN relaxation (16 atoms, 96 k-points, 5 steps): 25 s on 16 vCPUs (Intel Xeon).", "Our DFT code, r²SCAN single point with band energies (16 atoms, 126 k-points, bands at 102 k-points): 53 s on 16 vCPUs (Intel Xeon).", "Our DFT code, r²SCAN single point with density of states (16 atoms, 72 k-points, 576-point k-mesh for the density of states): 33 s on 16 vCPUs (Intel Xeon).", "Our DFT code, r²SCAN+SOC single point with density of states (16 atoms, 72 k-points, 576-point k-mesh for the density of states): 1.9 min on 16 vCPUs (Intel Xeon).", "Together these used 2.5 vCPU-hours."]}}